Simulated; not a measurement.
{"series": "Core levels after adsorption of the compounds MH3 on bare monoclinic HfO₂(-111)", "what_changes": "the central atom M", "about": "These values are gathered from the members' own records, and the series may have further members that aren't given here. A pair of members is compared in the methods that have both. The methods disagree on it if two put it in opposite orders, each by more than any stated margin, and it's otherwise too close to tell if one is within that margin. Signs are counted likewise. A percentage is null where the mean size is within the margin. Agreement between methods doesn't show that they're right.", "quantities": [{"quantity": "shift of the named atom's line from the free molecule's, in eV", "methods_and_checks": ["Plane-wave PAW DFT in VASP 6.6.1, as the difference of total energies with and without a core hole, corrected on a surface for the hole's periodic images. Each functional takes the same structure, which r²SCAN+rVV10 in our DFT code relaxed, mostly from a learned potential's proposal. Each element's binding energies are tied to one measured line, so the functionals' agreement on their size shows little, and it's their changes between members that test them. The runs have a frozen core, and on our test molecules r²SCAN's 2p shifts of Al, Si, P and S were on average 6 to 7% larger than all-electron PySCF's, by up to 0.6 eV, and some metals' were off by as large a share or more. A small shift whose initial- and final-state parts nearly cancel can be off by a larger one. A member with unlike atoms of an element gives the sort that its note names. Unless the quantity names an element, that atom can be of another element from one member to the next, as the one that binds comes first. Outside metals each face has its own zero, its vacuum level, so a change of binding energy between faces includes that of their potentials, and spectra wouldn't show it as it stands. Members can differ in their site and coverage, and their own records have the known errors."], "members": [{"member": "PH3", "note": "2p3/2 of P in PH3, bonded to 3 H, and to Hf of the surface; counted from free PH3's P bonded to 3 H; its sort is unchecked against measurements", "r²SCAN": -0.38, "HSE06": -0.32, "PBEsol": -0.46}, {"member": "AsH3", "note": "3d5/2 of As in AsH3, bonded to 3 H, and to Hf of the surface; counted from free AsH3's As bonded to 3 H; its sort is unchecked against measurements", "r²SCAN": -0.4, "HSE06": -0.34, "PBEsol": -0.46}], "agreement": {"margin": 0.1, "all methods": {"on_each_member's_sign": {"agree": 2, "disagree": 0}, "on_each_pair's_order": {"agree": 0, "disagree": 0, "too_close_to_tell": 1}}, "HSE06 against r²SCAN": {"on_each_member's_sign": {"agree": 2, "disagree": 0}, "on_each_pair's_order": {"agree": 0, "disagree": 0, "too_close_to_tell": 1}, "mean_difference": 0.06, "mean_absolute_difference_as_percent_of_the_mean_size": 15.4, "mean_absolute_difference_in_changes_between_members_as_percent_of_their_mean_size": null}, "PBEsol against r²SCAN": {"on_each_member's_sign": {"agree": 2, "disagree": 0}, "on_each_pair's_order": {"agree": 0, "disagree": 0, "too_close_to_tell": 1}, "mean_difference": -0.07, "mean_absolute_difference_as_percent_of_the_mean_size": 17.9, "mean_absolute_difference_in_changes_between_members_as_percent_of_their_mean_size": null}}}, {"quantity": "shift from the substrate's own line, of a surface atom that the species has changed, in eV", "methods_and_checks": ["Plane-wave PAW DFT in VASP 6.6.1, as the difference of total energies with and without a core hole, corrected on a surface for the hole's periodic images. Each functional takes the same structure, which r²SCAN+rVV10 in our DFT code relaxed, mostly from a learned potential's proposal. Each element's binding energies are tied to one measured line, so the functionals' agreement on their size shows little, and it's their changes between members that test them. The runs have a frozen core, and on our test molecules r²SCAN's 2p shifts of Al, Si, P and S were on average 6 to 7% larger than all-electron PySCF's, by up to 0.6 eV, and some metals' were off by as large a share or more. A small shift whose initial- and final-state parts nearly cancel can be off by a larger one. A member with unlike atoms of an element gives the sort that its note names. Unless the quantity names an element, that atom can be of another element from one member to the next, as the one that binds comes first. Outside metals each face has its own zero, its vacuum level, so a change of binding energy between faces includes that of their potentials, and spectra wouldn't show it as it stands. Members can differ in their site and coverage, and their own records have the known errors."], "members": [{"member": "PH3", "note": "4f7/2 of surface Hf bonded to 6 O, and to P of the species; its sort is unchecked against measurements", "r²SCAN": 0.2, "HSE06": 0.22, "PBEsol": 0.19}, {"member": "AsH3", "note": "4f7/2 of surface Hf bonded to 6 O, and to As of the species; its sort is unchecked against measurements", "r²SCAN": 0.2, "HSE06": 0.21, "PBEsol": 0.18}], "agreement": {"margin": 0.1, "all methods": {"on_each_member's_sign": {"agree": 2, "disagree": 0}, "on_each_pair's_order": {"agree": 0, "disagree": 0, "too_close_to_tell": 1}}, "HSE06 against r²SCAN": {"on_each_member's_sign": {"agree": 2, "disagree": 0}, "on_each_pair's_order": {"agree": 0, "disagree": 0, "too_close_to_tell": 1}, "mean_difference": 0.015, "mean_absolute_difference_as_percent_of_the_mean_size": 7.5, "mean_absolute_difference_in_changes_between_members_as_percent_of_their_mean_size": null}, "PBEsol against r²SCAN": {"on_each_member's_sign": {"agree": 2, "disagree": 0}, "on_each_pair's_order": {"agree": 0, "disagree": 0, "too_close_to_tell": 1}, "mean_difference": -0.015, "mean_absolute_difference_as_percent_of_the_mean_size": 7.5, "mean_absolute_difference_in_changes_between_members_as_percent_of_their_mean_size": null}}}]}